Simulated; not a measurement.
{"formula": "Cs2AuBr7", "space_group": "I4/mmm", "property": "orbital make-up of the electronic states", "method": {"name": "r²SCAN+rVV10, with Löwdin's projections of the states", "program": "our DFT code", "known_error": "In our tests on 61 crystals, our DFT code and VASP agreed within 0.05 eV on a centre and 1 point on a share nine times in ten, but another choice of orbitals often changes a share by 10 to 60% of itself, and typically moves a centre by 0.1 eV, or by 0.3 for an early metal's d and 0.7 for a metal's p."}, "notes": ["Our DFT code projects the states on free atoms' orbitals, made orthogonal by Löwdin's method, and our own script averages over energy, so counts and shares are approximate.", "A shell's centre is the mean energy of the middle 80% of its filled states, over all its element's atoms, and its marks are the means around their 10% and 90% points. Its count includes its share of the bonds, so a formally empty shell has one too.", "Energies are from the valence-band top, and states are counted down to −12 eV, or −17 for Cs 5p and Br 4p. A shell may have gaps between its marks, so its centre is a mean and needn't be a level. Weight in a distant band can pull a mark far out, and the centre too.", "The shares of the highest filled and the lowest empty state are means over any states that are degenerate with them. Those within 0.3 eV can differ, since a flatter band nearby can outweigh that state.", "The rest of the states lies in shells that aren't named, such as most elements' outer s, or in no orbital, as between the atoms. Most metals' empty p shells aren't projected on, so their neighbours' counts and shares take in part of that weight.", "The empty d shell of Cs isn't projected on, so the other atoms' shares take in part of that weight.", "These states are calculated without spin–orbit coupling, which would split Au 5d, Br 4p and Cs 5p.", "The remaining notes are on the crystal's structure and ground state.", "In our tests on compounds of Rh, Ir, Pd, Pt or Au with oxygen or a halogen, the gap in r²SCAN+rVV10 was typically 30 to 50% narrower than HSE06's, which may itself be too wide."], "structure": {"cell": {"a": 7.983, "c": 11.236}, "sites": [["Cs", "4d", 0, 0.5, 0.25], ["Au", "2a", 0, 0, 0], ["Br", "2b", 0, 0, 0.5], ["Br", "4e", 0, 0, 0.2727], ["Br", "8h", 0.2181, 0.2181, 0]], "relaxed_in": "r²SCAN+rVV10", "starting_structure": "a calculated one from the Alexandria database"}, "values": {"filled_shells": {"Cs 5p": {"electrons_per_atom": 6.0, "centre_eV": -6.98, "lower_mark_eV": -7.0, "upper_mark_eV": -6.9}, "Au 5d": {"electrons_per_atom": 9.2, "centre_eV": -3.81, "lower_mark_eV": -5.3, "upper_mark_eV": -1.2}, "Br 4p": {"electrons_per_atom": 5.3, "centre_eV": -1.67, "lower_mark_eV": -4.5, "upper_mark_eV": -0.4}}, "shares_within_0.3_eV_of_the_valence_band_top_percent": {"Br 4p": 92, "Au 5d": 4, "the rest": 4}, "shares_within_0.3_eV_of_the_conduction_band_bottom_percent": {"Br 4p": 70, "Au 5d": 27, "the rest": 4}, "shares_of_the_highest_filled_state_percent": {"Br 4p": 77, "Au 5d": 16, "the rest": 8}, "shares_of_the_lowest_empty_state_percent": {"Br 4p": 67, "Au 5d": 29, "the rest": 4}}, "ground_state": {"method": "r²SCAN+rVV10", "program": "our DFT code", "energy_above_hull_meV_per_atom": 2, "magnetic_order": "none"}, "notes_on_the_results": {"notes": ["The highest energy at which Cs 5p holds most of the states is −6.89 eV, and the next band begins 1.45 eV above that."]}, "run_times": {"this_property": ["Our DFT code, r²SCAN+rVV10 single point with density of states (10 atoms, 5×5×5 k-mesh, 10×10×10 k-mesh for the density of states): 13 s on 16 vCPUs (AMD EPYC)."]}}